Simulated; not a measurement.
{"formula": "BaZnGa2", "space_group": "R-3m", "property": "electric field gradients and quadrupole couplings", "method": {"name": "r²SCAN", "program": "dft", "known_error": "In our tests on 74 crystals, 83 quadrupole couplings of various elements lay typically 10% from the measured ones, and within 25% four times in five, though small ones can be far off."}, "notes": ["The gradients are for atoms at rest. Vzz is the tensor's principal value of largest size. A coupling is the size of eQVzz/h, for the isotope's tabulated quadrupole moment Q (Stone, IAEA, INDC(NDS)-0833, 2021)."], "caution": "Some of these results are doubtful; see the notes after them.", "structure": {"cell": {"a": 4.335, "c": 18.562}, "sites": [["Ba", "3a", 0, 0, 0], ["Zn", "3b", 0, 0, 0.5], ["Ga", "6c", 0, 0, 0.2078]], "relaxed_in": "r²SCAN", "starting_structure": "a calculated one from the Alexandria database"}, "values": {"sites": {"Ba": {"Vzz_1e21_V_per_m2": -2.4, "asymmetry": 0.0, "isotope": "137Ba", "quadrupole_coupling_size_MHz": 13.7, "highest_NQR_line_MHz": 6.85}, "Zn": {"Vzz_1e21_V_per_m2": 4.25, "asymmetry": 0.0, "isotope": "67Zn", "quadrupole_coupling_size_MHz": 12.5, "highest_NQR_line_MHz": 3.76}, "Ga": {"Vzz_1e21_V_per_m2": -0.33, "asymmetry": 0.0, "Vzz_axis": "along c", "isotope": "69Ga", "quadrupole_coupling_size_MHz": 1.37, "highest_NQR_line_MHz": 0.686}}}, "ground_state": {"method": "r²SCAN", "program": "dft", "energy_above_hull_meV_per_atom": 96, "magnetic_order": "none"}, "notes_on_the_results": {"notes": ["At Ga, a coarser mesh of k-points changes the gradient by 8%.", "By Löwdin's projections, Ga's p orbital along the axis of Vzz holds 0.79 electrons, and the two across it 0.81 each on average. These counts move charge from anions to cations, so they compare only between sites with like neighbours, and to about 0.03 electron. In our tests an imbalance of under 0.2 electron followed the gradient poorly.", "At Ba and Zn, a coarser mesh of k-points may change the gradient by up to a quarter, or by 0.04 × 10²¹ V/m² where it is small."]}, "run_times": {"this_property": ["r²SCAN single point with electric field gradients, 2 runs (4 atoms): 10 s (5,324 k-points) and 18 s (10,584 k-points) on 16 vCPUs (AMD EPYC).", "r²SCAN single point (4 atoms, 2,560 k-points): 24 s on 4 vCPUs (AMD EPYC).", "Together these used 9.1 vCPU-minutes."]}}